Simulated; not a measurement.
{"formula": "Ba2NiCuZn6", "space_group": "Fm-3m", "property": "plasma frequency and Fermi velocity", "method": {"name": "r²SCAN", "program": "The DFT code and BoltzTraP2 26.3.1", "known_error": "In our tests on 28 metals, its plasma frequencies missed the measured ones by 13% in the median and were mostly too high, most of all in the magnets Fe and FeSn, at 1.7 and 2.6 times the measured."}, "notes": ["BoltzTraP2 interpolated the bands from 249 irreducible k-points. The sums over the Fermi surface are at 300 K, without spin–orbit coupling. The plasma frequency is Drude's, unscreened. All electrons are taken to have one mean free path λ, which isn't calculated. Correlations that make electrons heavier are left out."], "values": {"plasma_frequency_eV": 3.76, "rms_fermi_velocity_1e5_m_per_s": 4.6, "resistivity_times_mean_free_path_1e-16_ohm_m2": 17.2}, "structure": {"cell": {"a": 9.504}, "sites": [["Ba", "8c", 0.25, 0.25, 0.25], ["Ni", "4a", 0, 0, 0], ["Cu", "4b", 0.5, 0.5, 0.5], ["Zn", "24e", 0.2464, 0, 0]], "relaxed_in": "r²SCAN", "starting_structure": "a calculated one from the Alexandria database"}, "ground_state": {"method": "r²SCAN", "program": "dft", "energy_above_hull_meV_per_atom": 76, "magnetic_order": "none"}, "notes_on_the_results": {"notes": ["On their own k-mesh, these sums have 0.55 states per eV and atom at the Fermi level."]}, "run_times": {"this_property": ["r²SCAN single point with band energies, 2 runs (10 atoms, 6×6×6 k-mesh): 12 s (bands at 20 k-points) and 17 s (bands at 45 k-points) on 4 vCPUs (AMD EPYC).", "r²SCAN single point with band energies, 5 runs (10 atoms, 6×6×6 k-mesh): from 10 s (bands at 104 k-points) to 24 s (bands at 320 k-points) on 16 vCPUs (AMD EPYC), summing to 84 s.", "BoltzTraP2, band interpolation and Boltzmann transport, 4 runs (10 atoms): from 4 s (4 bands, 20 irreducible k-points) to 7 s (5 bands, 249 irreducible k-points) on 4 vCPUs (AMD EPYC), summing to 22 s.", "Together these used 26 vCPU-minutes."]}}